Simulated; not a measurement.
{"film": "amorphous In–Ga–Zn oxide (In:Ga:Zn = 3:2:1)", "defect": "one added H", "method": "Plane-wave PAW DFT in VASP 6.6.1, with the potentials In_d, Ga_d_GW, Zn, O and H, at 450 eV, in a periodic amorphous cell of about 72 metal atoms, made self-consistent at the one k-point (¼, ¼, ¼). Each run begins with a rough one in PBEsol, which in a charged cell gives a BRMIX warning, as it starts from neutral atoms. Every run is a single point at a structure that r²SCAN relaxed in our DFT code, in a cell that a learned potential had quenched. A defect's structure is a minimum from a search about one site. It needn't be the lowest there, nor its charge the stable one. The cell has one defect for about 100 O, and a uniform background cancels any charge. Its O are matched to the perfect film's by the least movement, which also names any vacant site, and a distance from the defect is from the nearest of that site and its H. r²SCAN and LAK are meta-GGAs, and HSE06 is a screened hybrid. A shift is a core electron's binding energy, as XPS sees it, less its element's mean in the perfect cell. An initial-state shift has no hole, and is that of the depth of r²SCAN's 1s level, for the metals too. A shift with the hole comes from the cost in total energy of taking an electron from one atom's O 1s, In 3d, Ga 2p or Zn 2p shell and out of the cell, while the valence electrons relax, without spin, and the atoms and the other core electrons are held. That cost less the 1s level's depth is set against its mean over eight O, or two atoms of that metal, drawn at random from the perfect cell, and the difference is added to the initial-state shift. A defect's cell is aligned with the perfect one on the levels of the half of the atoms that lie furthest from the defect. The atoms described are any hydroxyl's O, the nearest metal to any H on metal and, where electrons are trapped, the nearby metal or pair of metals whose spheres gain most s electrons in r²SCAN. Beside an H, those must also match the metals that hold the electrons in our DFT code. If that leaves no O or no metal, the most changed one is added, which is that within 4 Å whose 1s level the defect moves most, up or down. In, Ga and Zn count as bonded to O within 2.65, 2.35 and 2.5 Å, and to H within 2.45, 2.2 and 2.25, and H to O within 1.3.", "film's_making": "The film is modelled by 8 cubic, periodic and stoichiometric cells of 174 atoms, with no surface and no hydrogen of their own. A learned potential cooled each from a melt, at 10 K/ps from 1,900 to 700 K, at no pressure. r²SCAN relaxed the cells to zero pressure, though a cube keeps a shear stress of about 1 GPa, and aged them: it put a vacancy (neutral, and +2) or a proton at each O, or a hydride beside each metal atom, relaxed, undid that and relaxed again, and kept any form that was over 0.04 eV lower with no O–O or metal–metal bond. A wider search can still find lower ones. A sputtered or ALD film isn't made so, and its structure may differ.", "known_errors": "An initial-state shift can have the wrong sign beside a defect: in our first 450 or so defects, r²SCAN's hole added 0.4 to 1.0 eV at a hydroxyl, and took 0.3 to 1.0 eV from a metal with trapped electrons, 0.2 ± 0.1 from a hydride's metal and 0.1 ± 0.2 from an O beside a vacancy. Beside a charged defect that was alone, with no free carriers, the shifts would be roughly 0.2 eV higher for each positive charge and lower for each negative one, which can be 100% of them, and that isn't added. The few drawn atoms leave the zero of the shifts with a hole unsure by about 0.04 eV, or 8% of a shift of 0.5 eV. In five defects' cells, a cutoff of 600 eV or four k-points moved r²SCAN's shifts by at most 0.01 eV, or 2% of their mean size. Between gases, such shifts were within about 5% of those of PySCF with all electrons, though each metal had only two or three gases. No larger cell was tried, and no second code has repeated a film.", "lab_check": "Against hydroxyls' measured O 1s shifts in eight crystalline hydroxides and oxyhydroxides, r²SCAN's were 14% (0.16 eV) off on average, mostly too small, which passes our bar of 25%. LAK's and HSE06's were 12% off. In amorphous InGaZnO₄, ZnGa₂O₄ and ZnAl₂O₄, seven separations of O 1s from a metal's line, less the same in that metal's own oxide, were 92% (0.23 eV) off in r²SCAN, which misses that bar, though the sources themselves scatter by 0.1 to 0.3 eV. The shifts of metal–metal bonds in GaSe and InSe had the right sign and were 33% too small, but are too few for a test. No shift at a vacancy or a hydride was checked.", "series": "XPS shifts: added H atoms in amorphous In–Ga–Zn oxide (In:Ga:Zn = 3:2:1)", "cell": {"name": "cell 5, site 117", "atoms_with_no_defect": "In36 Ga24 Zn12 O102", "side_Å": 12.98, "film's_density_g/cm³": 6.15}, "charge": "−1", "hydrogen_is": "H on metal", "atoms_within_4_Å_of_the_defect_or_described_below,_by_their_numbers_in_this_cell,_xyz_in_Å": "H 174: 0.00 0.00 0.00; Ga 47: -1.39 -0.24 1.01; Ga 37: 1.03 0.27 -1.59; O 173: 0.73 -1.62 -1.56; O 117: -1.00 1.52 1.72; O 105: -0.10 1.75 -1.84; O 91: -1.89 -1.90 0.29; O 83: -2.63 0.80 -0.38; O 113: -0.44 -0.89 2.64; Ga 55: -1.01 -2.31 -1.30; Ga 43: -1.76 0.97 -2.03; O 167: 2.77 0.56 -1.07; O 131: -1.64 -0.80 -2.52; O 148: 2.12 1.13 2.16; In 35: 0.79 2.69 1.80; Zn 70: -2.27 2.54 0.60; In 32: 3.54 0.35 0.80; In 14: 2.02 -3.03 -0.09; O 151: 3.04 -1.81 1.28; In 5: 1.31 -0.18 3.59; O 156: 1.70 0.02 -3.46; O 85: -3.08 -0.10 2.40; O 161: 0.13 -3.90 -0.57", "about_this_form": ["This form came from a search for H on metal, which usually isn't the lowest at this charge: in r²SCAN a hydroxyl beside a metal–metal bond is often lower."], "atoms": [{"line": "O 1s of atom 85", "is": "the most changed O within 4 Å", "neighbours_(and_how_many_O_each_metal_has)": "Ga at 2.08 Å (6 O), In at 2.12 Å (6 O), Ga at 2.19 Å (5 O), In at 2.28 Å (6 O)", "from_the_defect_Å": 3.9, "in_the_perfect_film": "Ga at 1.94 Å (5 O), Ga at 2.08 Å (6 O), In at 2.14 Å (6 O), In at 2.29 Å (6 O)", "moved_from_there_Å": 0.05, "initial-state_shift_in_r²SCAN_eV": -0.52, "of_which_the_change_from_the_perfect_film_eV": -0.37, "shift_with_the_hole_eV": {"r²SCAN": -0.69, "LAK": -0.69, "HSE06": -0.71}}, {"line": "Ga 2p of atom 47", "is": "the nearest metal to an H on metal", "neighbours": "O at 1.88, 1.94, 1.99, 2.14 and 2.19 Å; H at 1.73 Å; nearest metal In at 2.89 Å", "from_the_defect_Å": 1.73, "in_the_perfect_film": "O at 1.83, 1.90, 1.94, 2.02 and 2.08 Å; nearest metal In at 2.80 Å", "moved_from_there_Å": 0.34, "initial-state_shift_in_r²SCAN_eV": -0.14, "of_which_the_change_from_the_perfect_film_eV": -0.24, "shift_with_the_hole_eV": {"r²SCAN": -0.33, "LAK": -0.31, "HSE06": -0.34}}], "other_atoms_within_4_Å": {"columns": "the atom (and its neighbours), its distance from the defect in Å, its initial-state shift in r²SCAN, and the change in that from the perfect film, in eV", "rows": ["Ga 37 (4 O and 1 H, was 4 O) 1.92 0.03 0.07", "O 173 (In2Ga2, was InGa2) 2.37 -0.12 0.07", "O 117 (In2GaZn) 2.50 -0.28 -0.17", "O 105 (Ga2Zn) 2.54 0.11 -0.18", "O 91 (Ga2Zn) 2.70 -0.12 -0.09", "O 83 (InGa2Zn) 2.78 0.31 -0.10", "O 113 (In3Ga) 2.82 -0.17 -0.08", "Ga 55 (5 O) 2.84 -0.13 -0.02", "Ga 43 (4 O) 2.86 -0.04 -0.10", "O 167 (InGaZn) 3.03 -0.12 -0.14", "O 131 (InGa2) 3.11 -0.11 -0.20", "O 148 (In3) 3.23 -0.16 -0.04", "In 35 (5 O) 3.33 -0.04 -0.03", "Zn 70 (5 O) 3.45 -0.20 -0.03", "In 32 (5 O) 3.64 0.13 -0.05", "In 14 (5 O, was 6 O) 3.65 0.11 0.08", "O 151 (In2Ga) 3.76 -0.01 -0.03", "In 5 (5 O, was 4 O) 3.82 0.11 -0.13", "O 156 (InGa2Zn) 3.86 0.20 -0.26", "O 161 (In2Ga2) 3.94 -0.02 -0.14"]}, "initial-state_shifts_in_r²SCAN_of_the_cell's_102_O": {"mean_change_from_the_perfect_film_of_the_13_within_4_Å_eV": -0.13, "greatest_eV": {"here": 0.72, "at_the_same_sites_in_the_perfect_film": 0.63}, "number_over_+0.8_eV": {"here": 0, "at_the_same_sites_in_the_perfect_film": 0}}, "rough_addition_to_the_shifts_beside_the_defect_if_it_were_alone,_with_no_background_or_free_carriers,_as_a_point_charge_in_the_film's_calculated_static_permittivity_eV": -0.18, "mean_seconds_for_one_hole_on_16_vCPUs,_with_the_last_two_starting_from_r²SCAN's_orbitals": {"the start in PBEsol": 288, "r²SCAN": 446, "LAK": 578, "HSE06": 2845}, "run_times": ["r²SCAN ground state, with core levels and field gradients, in VASP, 2 runs (174 to 175 atoms): 596 to 948 s each on 16 vCPUs (AMD EPYC, Intel Xeon).", "single points with a core hole in r²SCAN, then LAK, then HSE06, in VASP, 2 runs (175 atoms): 4,042 to 4,275 s each on 16 vCPUs (AMD EPYC).", "LAK ground state, with core levels and field gradients, in VASP (175 atoms): 699 s on 16 vCPUs (Intel Xeon).", "HSE06 ground state, with core levels and field gradients, in VASP (175 atoms): 3,137 s on 16 vCPUs (Intel Xeon)."]}